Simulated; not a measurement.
{"formula": "PrHo3S6", "space_group": "P2_1/m", "property": "band gap under pressure", "method": {"name": "r²SCAN, from cells of slightly less and more volume with the shape and atoms relaxed, at 0 K", "program": "our DFT code", "known_error": "In our tests of r²SCAN on nine mostly stiff crystals without moments, the gap's dE/d ln V was on average 1.0 eV from the measured one and its dE/dP 7 meV per GPa, though a soft crystal's error per GPa can be many times that; none of those tests used our PAW files with 4f in the core."}, "notes": ["With 4f held in the core, the band edges are those of the other electrons, and the real crystal may have a 4f level between them.", "The remaining notes are on the crystal's structure and ground state.", "Pr and Ho are calculated as trivalent, with their 4f electrons held in the core, so those moments and levels are left out. Their PAW files are pslibrary's, regenerated with an added f projector that was set by agreement with VASP.", "The gap in r²SCAN is typically 20 to 30% too narrow, by our tests."], "values": {"gap_slope_with_pressure_meV_per_GPa": -36.6, "gap_slope_with_log_volume_eV": 2.87, "least_direct_gap_slope_with_log_volume_eV": 2.87, "hydrostatic_bulk_modulus_GPa": 78.3}, "structure": {"cell": {"a": 11.043, "b": 3.979, "c": 11.321, "beta": 108.8}, "sites": [["Pr", "2e", 0.0497, 0.25, 0.1954], ["Ho", "2e", 0.1615, 0.25, 0.5871], ["Ho", "2e", 0.4421, 0.25, 0.3328], ["Ho", "2e", 0.6797, 0.25, 0.0019], ["S", "2e", 0.1195, 0.25, 0.9635], ["S", "2e", 0.3943, 0.25, 0.558], ["S", "2e", 0.4778, 0.25, 0.1115], ["S", "2e", 0.7332, 0.25, 0.7715], ["S", "2e", 0.8024, 0.25, 0.2514], ["S", "2e", 0.918, 0.25, 0.5928]], "relaxed_in": "r²SCAN", "starting_structure": "a calculated one from the Materials Project"}, "ground_state": {"method": "r²SCAN", "program": "our DFT code", "energy_above_hull_meV_per_atom": 0, "band_gap_eV": 1.32, "magnetic_order_without_4f_moments": "none"}, "notes_on_the_results": {"notes": ["With 2% less and more volume (steps of 0.02 in ln V), and the shape and atoms relaxed, the pressure changes by +1.63 and −1.50 GPa, which is a bulk modulus of 78.3 GPa. Each 1% of volume changes a by 0.37%, b by 0.36% and c by 0.26%, and the angles too.", "The r²SCAN gap changes by −58 meV when squeezed and by +56 meV when stretched, so dE/d ln V is 2.87 eV and dE/dP is −36.6 meV per GPa.", "The gap stays direct, so the least direct gap has nearly the same slope."]}, "run_times": {"this_property": ["Our DFT code, r²SCAN relaxation in a fixed cell, 7 runs (20 atoms, 90 k-points): from 22 s (3 steps) to 35 s (5 steps) on 16 vCPUs (AMD EPYC), summing to 3.2 min.", "Our DFT code, r²SCAN single point with band energies, 3 runs (20 atoms, bands at 32 k-points): from 9 s (24 k-points) to 13 s (20 k-points) on 16 vCPUs (AMD EPYC), summing to 33 s.", "Together these used 60 vCPU-minutes."]}}